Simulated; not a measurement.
{"subject": "Diffusion of one Au adatom on bare ZrN(100)", "series": ["Adatoms on bare ZrN(100), in which the adatom changes", "Au adatoms on bare faces of compounds and semiconductors, in which the substrate changes"], "substrate": "The cell has Zr₃₆N₃₆ and one adatom, in 9.71 × 9.71 Å at 90°, and is 22.4 Å high. The slab was cut from the bulk crystal, with 4 atomic layers. The lowest 2 are held at the bulk's places. Its lattice constants are r²SCAN+rVV10's. The clean slab was relaxed in each semilocal method, also from one random shake, which found nothing lower by over 0.02 eV.", "method": {"r²SCAN+rVV10": "Plane-wave PAW in the DFT code, with a cutoff of 510 eV (the middle of a smooth one), 3 × 3 k-points centred on Γ, Gaussian smearing of 0.15 eV extrapolated to zero, and a dipole correction. Sites and saddles were run without spin, unless a test of each found a lower magnetic state. Each site and saddle is converged to 0.03 eV/Å on DFT's own forces, and each saddle's DFT curvature along its path is negative or nearly zero, unless a doubt says otherwise. Forces had an SCF tolerance of 1e-6 eV an atom, which is looser than the default. Each energy had the default, and the program's search for lower electronic states.", "rev-vdW-DF2": "Converged in the same way in the same cell, with a cutoff of 510 eV. Its points began at r²SCAN+rVV10's, and it had no search of its own for other sites or paths.", "RPBE": "Converged in the same way in the same cell, with a cutoff of 510 eV. r²SCAN+rVV10's points didn't give its barriers, so it had a search of its own, from those paths.", "search": "The learned potential PET-MAD-S v1.6.0, corrected to this case's 15 r²SCAN+rVV10 points, proposed the structures. From 6 unlike places it found 2 sites and traced 3 paths between sites. Exchange with the surface's atoms isn't covered. Every energy here is DFT's, but which sites a saddle joins, and the stability of each point in other directions, rest on that corrected potential.", "left_out": "The energies have no zero-point or thermal part, and no spin–orbit coupling. The cell is neutral, and the surface has no defects but those named."}, "known_errors": ["Against 87 measured barriers on flat faces, mostly of metals, r²SCAN+rVV10's median error is 26% (0.08 eV), more often too high than too low, which misses our mark of 20%. Between cases that share an adatom or a substrate and differ by over 0.1 eV, it has the right order in 169 of 186 pairs, with a mean error of 47% of the mean difference. The measurements have errors too, and those of different laboratories sometimes differ severalfold. Only 9 of them aren't on metals (Ge(001), Si(001), TiO2(110), graphene), and there the median error is 31% (0.09 eV), or 26% in PBEsol.", "Against 26 measured adsorption energies of metal atoms, nearly all on metals, r²SCAN+rVV10's median error is 26% (0.53 eV; always guessing the measured median gives 15%), and it binds too strongly in 21. That misses our mark of 10%.", "A harder search from other starts, begun on another potential, was made for 19 random cases of this sort (4 slower ones, on the less symmetric faces above all, had not ended, and may do worse). It changed 1 of 18 barriers by over 0.03 eV (+0.12 eV), and 3 more had a value in only one of the searches. Rearranged structures are only met by chance, and it met one over 0.1 eV below the usual search's lowest in 4 of those cases. In one its lowest site was 0.1 eV (3%) lower.", "Thicker or wider slabs of this sort weren't tried with an adatom."], "meanings": "An adsorption energy is from the clean slab and the free atom, and is negative where the atom binds. A barrier for hopping is the highest saddle on the lowest route that was found from the adatom's lowest site to a copy of it, less that site's energy. A structure counts as rearranged, and not as a site, if an atom of the slab has left its place, or if the adatom lies over 2 Å below where it would touch the slab from above (by covalent radii).", "doubts": ["Some of these results are doubtful; see the notes after them."], "energies_eV": {"barrier for hopping, in the easiest direction": {"r²SCAN+rVV10": 0.076, "rev-vdW-DF2": 0.068, "RPBE": 0.042}, "adsorption energy": {"r²SCAN+rVV10": -3.528, "rev-vdW-DF2": -3.22, "RPBE": -2.696}}, "agreement_between_methods": ["The barrier for hopping spans 0.034 eV among these 3 methods, or 55% of their mean size.", "The adsorption energy spans 0.832 eV among these 3 methods, or 26% of their mean size.", "They agree on the sign of each energy that more than one of them gives."], "rates_per_second": {"about": "At 25, 100, 250 and 400 °C, for crossing one copy of that saddle from the site that its barrier counts from, by transition-state theory with no tunnelling or recrossing. Every method takes r²SCAN+rVV10's prefactors, which treat the adatom alone, on a held slab, as a quantum harmonic oscillator. The prefactors haven't been checked against measurements, and an error of 0.1 eV in a barrier changes a rate 49-fold at 25 °C and 5.6-fold at 400 °C.", "hopping, in the easiest direction": {"prefactor": "1.3e12, 1.3e12, 1.3e12, 1.3e12 (from vibrations of 0.9, 0.9 and 2.5 THz at the site, and 0.6 and 2.8 THz across the saddle)", "note": "The barrier is under 3 kT from 25 °C in r²SCAN+rVV10, rev-vdW-DF2 and RPBE. The motion is then no longer by separate hops, and the rate is only a scale.", "r²SCAN+rVV10": "6.9e10, 1.3e11, 2.5e11, 3.6e11", "rev-vdW-DF2": "9.5e10, 1.6e11, 3.0e11, 4.1e11", "RPBE": "2.6e11, 3.6e11, 5.3e11, 6.5e11", "fastest_over_slowest": "3.8, 2.9, 2.1, 1.8"}}, "routes_in_r²SCAN+rVV10": {"barrier for hopping, in the easiest direction": "Routes of this height span the whole plane. On the corrected potential one of them has 2 moves, of 1.6 and 1.6 Å, and advances by (0.0, 3.2) Å."}, "sites_and_saddles_in_r²SCAN+rVV10": {"lowest site": {"nearest_neighbours_A": "2 Zr at 2.91", "height_over_the_clean_slab's_outermost_atom_A": 2.4, "most_displaced_atom_of_the_slab": "N, by 0.14 Å", "adatom's_Bader_charge_e": -0.72, "adatom's_Hirshfeld_moment_muB": 0.0, "change_in_the_work_function_eV": 0.87, "atoms_around_the_adatom_A": "Au 0.00 0.00 0.00; Zr 0.00 1.60 -2.43; Zr 0.00 -1.60 -2.43; N 1.68 0.00 -2.53; N -1.68 0.00 -2.53; N 1.61 3.23 -2.40; N -1.62 3.23 -2.40; N 1.61 -3.23 -2.40; N -1.62 -3.23 -2.40"}, "saddle of the hop": {"energy_over_the_lowest_site_eV": 0.076, "nearest_neighbours_A": "1 Zr at 2.67", "height_over_the_clean_slab's_outermost_atom_A": 2.62, "most_displaced_atom_of_the_slab": "Zr, by 0.17 Å", "adatom's_Bader_charge_e": -0.71, "adatom's_Hirshfeld_moment_muB": 0.0, "change_in_the_work_function_eV": 0.95, "adatom's_rough_share_of_the_motion_along_the_path": 0.98, "atoms_around_the_adatom_A": "Au 0.00 0.00 0.00; Zr 0.00 -0.61 -2.60; N 1.64 1.02 -2.71; N -1.65 1.02 -2.71; Zr 0.00 2.61 -2.73; N 1.62 -2.24 -2.65; N -1.62 -2.24 -2.65"}, "other site 1": {"energy_over_the_lowest_site_eV": 0.07, "nearest_neighbours_A": "1 Zr at 2.65", "height_over_the_clean_slab's_outermost_atom_A": 2.69, "most_displaced_atom_of_the_slab": "Zr, by 0.18 Å", "adatom's_Bader_charge_e": -0.7, "adatom's_Hirshfeld_moment_muB": 0.0, "change_in_the_work_function_eV": 0.95, "atoms_around_the_adatom_A": "Au 0.00 0.00 0.00; Zr -0.01 -0.01 -2.65; N 1.62 1.61 -2.74; N -1.64 1.61 -2.74; N 1.62 -1.64 -2.74; N -1.64 -1.64 -2.74"}}, "in_the_other_searches": {"RPBE": {"lowest site": {"nearest_neighbours_A": "1 Zr at 2.73", "size_of_the_adatom's_moment_muB": 0.0}, "saddle of the easiest hop": {"nearest_neighbours_A": "1 Zr at 2.82", "size_of_the_adatom's_moment_muB": 0.0}}}, "clean_surface": {"work_function_eV": {"r²SCAN+rVV10": 2.27, "rev-vdW-DF2": 2.72, "RPBE": 2.16}, "top_layer's_d_band_centre_from_the_Fermi_level_eV": {"r²SCAN+rVV10": {"Zr": 1.39}}}, "free_atom": {"moment_muB": {"r²SCAN+rVV10": 1.0, "rev-vdW-DF2": 1.0, "RPBE": 1.0}}, "notes_on_the_results": {"doubts": ["For the lowest site, saddle of the hop, other site 1 and clean slab, the program warned in r²SCAN+rVV10 that some electron density remains in the middle of the vacuum.", "For the lowest site, saddle of the hop, other site 1 and clean slab, the program warned in rev-vdW-DF2 that some electron density remains in the middle of the vacuum.", "For the lowest site, saddle of the hop and clean slab, the program warned in RPBE that some electron density remains in the middle of the vacuum."]}, "run_times": ["r²SCAN+rVV10 relaxation of a clean slab (72 atoms): 314 s on 16 vCPUs (AMD EPYC).", "search for sites and paths on the learned potential PET-MAD-S v1.6.0 (73 atoms): 56 s on 8 vCPUs (AMD EPYC).", "r²SCAN+rVV10 single points that steer the search in the DFT code, 2 runs (73 atoms): 11 to 16 s each on one H100.", "search for sites and paths on the learned potential PET-MAD-S v1.6.0, corrected to the DFT points so far, 4 runs (73 atoms): 97 to 198 s each on 8 vCPUs (AMD EPYC, Intel Xeon).", "r²SCAN+rVV10 points that settle a minimum, and its search for lower states, in the DFT code, 2 runs (73 atoms): 36 to 39 s each on one H100.", "r²SCAN+rVV10 points that settle a saddle, and its search for lower states, in the DFT code (73 atoms): 42 s on one H100.", "r²SCAN+rVV10 single point of a clean slab, with the search for lower states, in the DFT code (72 atoms): 300 s on 16 vCPUs (AMD EPYC).", "r²SCAN+rVV10 states of a free atom in the DFT code (1 atoms): 33 s on 8 vCPUs (AMD EPYC).", "r²SCAN+rVV10 single points for the adatom's vibrations in the DFT code, 2 runs (73 atoms): 21 to 29 s each on one H100.", "rev-vdW-DF2 relaxation of a clean slab, 2 runs (72 atoms): 18 to 188 s each on 16 vCPUs (AMD EPYC).", "rev-vdW-DF2 single point of a clean slab, with the search for lower states, in the DFT code (72 atoms): 168 s on 16 vCPUs (AMD EPYC).", "rev-vdW-DF2 states of a free atom in the DFT code (1 atoms): 26 s on 8 vCPUs (AMD EPYC).", "rev-vdW-DF2 points that settle a minimum, and its search for lower states, in the DFT code, 2 runs (73 atoms): 27 to 36 s each on one H100.", "rev-vdW-DF2 points that settle a saddle, and its search for lower states, in the DFT code (73 atoms): 32 s on one H100.", "RPBE relaxation of a clean slab, 2 runs (72 atoms): 15 to 161 s each on 16 vCPUs (AMD EPYC).", "RPBE single point of a clean slab, with the search for lower states, in the DFT code (72 atoms): 232 s on 16 vCPUs (AMD EPYC).", "RPBE states of a free atom in the DFT code (1 atoms): 12 s on 8 vCPUs (AMD EPYC).", "RPBE points that settle a minimum, and its search for lower states, in the DFT code, 2 runs (73 atoms): 30 to 34 s each on one H100.", "RPBE points that settle a saddle, and its search for lower states, in the DFT code (73 atoms): 49 s on one H100.", "RPBE single points that steer the search in the DFT code (73 atoms): 13 s on one H100."]}